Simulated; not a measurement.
{"formula": "Cu2C5NH4SCl", "space_group": "Pc", "property": "electric field gradients and quadrupole couplings", "method": {"name": "r²SCAN", "program": "dft", "known_error": "In our tests on 74 crystals, 83 quadrupole couplings of various elements lay typically 10% from the measured ones, and within 25% four times in five, though small ones can be far off."}, "notes": ["The gradients are for atoms at rest. Vzz is the tensor's principal value of largest size. A coupling is the size of eQVzz/h, for the isotope's tabulated quadrupole moment Q (Stone, IAEA, INDC(NDS)-0833, 2021). A site's number counts its element's sites in the structure's order.", "Our tests had no ²H, and no ¹⁴N in a molecule. Where water or a CH₃, NH₃ or NH₄ group turns, a measured coupling is an average, and can be far smaller.", "The remaining notes are on the crystal's structure and ground state.", "r²SCAN binds monovalent Cu in halides too weakly against divalent Cu and the metal, by 0.3 to 0.5 eV for each Cu atom in our tests against measurement. So it makes the real CuCl, CuBr and CuI unstable, and halides with less Cu too stable.", "r²SCAN puts Cu's and Ag's filled d levels too high, so such a compound's gap is typically 0.6 to 1.1 eV too narrow, and can close."], "caution": "Some of these results are doubtful; see the notes after them.", "structure": {"cell": {"a": 3.882, "b": 7.864, "c": 11.383, "beta": 93.38}, "sites": [["N", "2a", 0, 0.2399, 0], ["H", "2a", 0.1807, 0.3729, 0.3918], ["H", "2a", 0.217, 0.3178, 0.8479], ["H", "2a", 0.7166, 0.4919, 0.2127], ["H", "2a", 0.7776, 0.1915, 0.1576], ["Cu", "2a", 0.0265, 0.0065, 0.468], ["Cu", "2a", 0.4407, 0.1248, 0.6734], ["C", "2a", 0.0864, 0.466, 0.4523], ["C", "2a", 0.1075, 0.3621, 0.9281], ["C", "2a", 0.83, 0.4592, 0.131], ["C", "2a", 0.8628, 0.2908, 0.1001], ["C", "2a", 0.9465, 0.4146, 0.5568], ["S", "2a", 0.9274, 0.199, 0.6001], ["Cl", "2a", 0.4499, 0.0492, 0.3305]], "relaxed_in": "r²SCAN", "starting_structure": "a measured one from the Crystallography Open Database"}, "values": {"sites": {"N": {"Vzz_1e21_V_per_m2": -6.08, "asymmetry": 0.05, "isotope": "14N", "quadrupole_coupling_size_MHz": 3.0, "highest_NQR_line_MHz": 2.29}, "H1": {"Vzz_1e21_V_per_m2": 2.81, "asymmetry": 0.07, "isotope": "2H", "quadrupole_coupling_size_MHz": 0.194, "highest_NQR_line_MHz": 0.149}, "H2": {"Vzz_1e21_V_per_m2": 2.78, "asymmetry": 0.08, "isotope": "2H", "quadrupole_coupling_size_MHz": 0.192, "highest_NQR_line_MHz": 0.148}, "H3": {"Vzz_1e21_V_per_m2": 2.89, "asymmetry": 0.06, "isotope": "2H", "quadrupole_coupling_size_MHz": 0.2, "highest_NQR_line_MHz": 0.153}, "H4": {"Vzz_1e21_V_per_m2": 2.77, "asymmetry": 0.08, "isotope": "2H", "quadrupole_coupling_size_MHz": 0.192, "highest_NQR_line_MHz": 0.148}, "Cu1": {"Vzz_1e21_V_per_m2": 7.66, "asymmetry": 0.83, "Vzz_axis": "at 84° to its shortest bond (to N)", "isotope": "63Cu", "quadrupole_coupling_size_MHz": 40.7, "highest_NQR_line_MHz": 22.6}, "Cu2": {"Vzz_1e21_V_per_m2": 10.6, "asymmetry": 0.08, "Vzz_axis": "at 86° to its shortest bond (to S)", "isotope": "63Cu", "quadrupole_coupling_size_MHz": 56.2, "highest_NQR_line_MHz": 28.1}, "C1": {"Vzz_1e21_V_per_m2": 2.5, "asymmetry": 0.17}, "C2": {"Vzz_1e21_V_per_m2": 2.82, "asymmetry": 0.82}, "C3": {"Vzz_1e21_V_per_m2": 2.43, "asymmetry": 0.2}, "C4": {"Vzz_1e21_V_per_m2": 3.0, "asymmetry": 0.87}, "C5": {"Vzz_1e21_V_per_m2": -2.93, "asymmetry": 0.8}, "S": {"Vzz_1e21_V_per_m2": 17.1, "asymmetry": 0.38, "isotope": "33S", "quadrupole_coupling_size_MHz": 28.6, "highest_NQR_line_MHz": 14.6}, "Cl": {"Vzz_1e21_V_per_m2": 7.31, "asymmetry": 0.77, "isotope": "35Cl", "quadrupole_coupling_size_MHz": 14.4, "highest_NQR_line_MHz": 7.9}}}, "ground_state": {"method": "r²SCAN", "program": "dft", "energy_above_hull_meV_per_atom": 238, "magnetic_order": "none"}, "notes_on_the_results": {"notes": ["By Löwdin's projections, Cu1's d orbitals hold 9.80 electrons, and dxy + dx²−y² − (dxz + dyz)/2 − dz² is −0.02, with z along the axis of Vzz; Cu2's d orbitals hold 9.81 electrons, and dxy + dx²−y² − (dxz + dyz)/2 − dz² is −0.03, with z along the axis of Vzz. These counts move charge from anions to cations, so they compare only between sites with like neighbours, and to about 0.03 electron. A positive imbalance makes Vzz more positive, but uneven p orbitals, which aren't counted, often outweigh it.", "Where the asymmetry is near 1, Vzz's sign and axis say little."]}, "run_times": {"this_property": ["r²SCAN single point with electric field gradients (28 atoms, 120 k-points): 19 s on 16 vCPUs (AMD EPYC).", "r²SCAN single point (28 atoms, 120 k-points): 35 s on 16 vCPUs (AMD EPYC).", "Together these used 14 vCPU-minutes."]}}